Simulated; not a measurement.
{"formula": "Li2PbVCl6", "space_group": "R3", "property": "effective masses", "method": {"name": "r²SCAN+U without spin–orbit coupling or phonons, as the bare bands' conductivity masses, averaged over each edge's carriers at 300 K", "program": "The DFT code and BoltzTraP2 26.3.1"}, "notes": ["A carrier's mass is the harmonic mean over directions.", "The distance to the next band is the least at one k-point, among the states within 0.1 eV of the edge.", "Spin–orbit coupling on its heavy atoms can change the masses markedly.", "The moments are held in their order, which a real crystal may have lost at 300 K. Another order, even of nearly the same energy, can halve or double a heavy mass.", "Values are capped at 50 mₑ. A heavier mass is only rough, and the interpolation's noise can make it far too light.", "These masses can depend strongly on the U, and with the same U two codes differed by a quarter in one of our tests. Real carriers in such a crystal may hop as small polarons, which are left out.", "The remaining notes are on the crystal's structure and ground state.", "In our tests on five chlorides and bromides, the gap in r²SCAN with a U was up to 1.5 eV too narrow.", "With spin–orbit coupling a gap in r²SCAN+U is usually too narrow, so it needn't be nearer the real one than the gap without.", "r²SCAN+U can choose the wrong magnetic order, or give one to a crystal that really has none."], "caution": "Some of these results are doubtful; see the notes after them.", "values": {"electron_mass_mₑ": 2.1, "electron_masses_by_direction_mₑ": {"in the ab plane": 2.1, "along c": 2.2}, "electron_density_of_states_mass_mₑ": 3.9, "effective_density_of_conduction_states_at_300_K_per_cm3": 1.9e+20, "distance_to_the_next_conduction_band_of_its_spin_eV": 0.08, "hole_mass_mₑ": 34, "hole_masses_by_direction_mₑ": {"in the ab plane": 23, "along c": "over 50"}, "hole_density_of_states_mass_mₑ": 22, "effective_density_of_valence_states_at_300_K_per_cm3": 2.5e+21, "distance_to_the_next_valence_band_of_its_spin_eV": 0.0}, "structure": {"cell": {"a": 6.587, "c": 18.092}, "sites": [["Li", "3a", 0, 0, 0], ["Li", "3a", 0, 0, 0.4863], ["Pb", "3a", 0, 0, 0.1975], ["V", "3a", 0, 0, 0.6848], ["Cl", "9b", 0.0011, 0.3327, 0.756], ["Cl", "9b", 0.0168, 0.6182, 0.2646]], "relaxed_in": "r²SCAN+U (U = 1 eV on V)", "starting_structure": "a calculated one from the Alexandria database"}, "ground_state": {"method": "r²SCAN+U", "program": "dft", "energy_above_hull_meV_per_atom": 45, "magnetic_order": "antiferromagnetic", "kind_of_order_is_decided_in_this_method": false}, "notes_on_the_results": {"notes": ["Holes: 23.1 mₑ in the ab plane and 430 along c, with a harmonic mean of 33.7. Their density-of-states mass, with all bands and valleys, is 21.7 mₑ. At the edge's own wavevector, the next band of its spin lies 0.05 eV lower. Among the states within 0.1 eV of the edge, that vertical distance falls to zero.", "HSE06 puts a band edge in another valley, so the masses may differ from these.", "The magnetic cell is twice as large as the crystal's primitive cell. That folds the bands, so the next band can be the same one, brought from another wavevector.", "The remaining notes are on the crystal's structure and ground state.", "The magnetic order is undecided, since the lowest states are too close to rank with confidence.", "The gap depends on the order: in r²SCAN+U and on the same k-points, another state, with a net moment of 3.0 μB per formula unit, has a gap that is 0.19 eV narrower."], "on_the_method": {"known_error": "We have no test on magnets or on bands as narrow as its holes', whose masses depend strongly on the functional and the U, and whose real carriers often hop as small polarons."}}, "run_times": {"this_property": ["r²SCAN+U single point with band energies, 4 runs (20 atoms, 100 k-points, spin-polarised): from 12 s (bands at 35 k-points) to 4.4 min (bands at 320 k-points) on 16 vCPUs, summing to 11 min.", "BoltzTraP2, band interpolation and Boltzmann transport (20 atoms, 14 bands, 220 irreducible k-points): 6 s on 4 vCPUs (AMD EPYC).", "Together these used 2.9 vCPU-hours."]}}